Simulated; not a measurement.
{"formula": "BaGaSb", "space_group": "P3m1", "property": "lattice thermal conductivity", "of": {"temperature_K": 600}, "method": {"name": "the phonons' Boltzmann equation with three-phonon, four-phonon and isotope scattering, and wave-like tunnelling between branches, on forces from r²SCAN+rVV10", "program": "The DFT code, phono3py 4.13 and FourPhonon 1.3, with our own scripts for the force constants", "known_error": "In our test of r²SCAN near 300 K on 44 crystals that are bonded in three dimensions, it lay typically 13% above single crystals' measured values and 50% above polycrystals', and one in ten was off by a factor of 2."}, "notes": ["The crystal is taken as perfectly ordered, and any mixing of its elements on one kind of site, as in a solid solution, would usually lower the conductivity, and greatly if their masses differ widely.", "The conductivity is a mean over directions, for the perfect lattice as it is at 0 K, whether or not that survives to this temperature.", "The force constants were fitted to the forces in 128 randomly displaced supercells, with Born charges found by perturbation theory with r²SCAN.", "The strongest bonds set the cubic forces' share, which says little of a loosely held atom.", "The carriers' medians are weighted by the heat that each mode carries, and that of the free path needn't be the product of the other two. These medians follow whichever modes still carry the heat, so more scattering can raise them.", "Branches are counted from the lowest at each wavevector.", "The phonons' mesh has 6,137 wavevectors, and a listed mode's share of the heat is that of all its equivalent wavevectors together. The modes nearest Γ also stand for the longer waves that the mesh misses, so their shares, and those of the lowest frequencies, depend on the mesh.", "Tunnelling between branches is in the conductivity, and is left out of the shares of the heat and of the medians.", "Wavevectors q are in the reciprocal axes of the conventional cell.", "The values leave out spin–orbit coupling."], "caution": "The crystal's structure or ground state is in some doubt; see the notes after the results.", "structure": {"cell": {"a": 4.557, "c": 5.302}, "sites": [["Ba", "1a", 0, 0, 0], ["Ga", "1b", "1/3", "2/3", 0.3628], ["Sb", "1c", "2/3", "1/3", 0.5585]], "relaxed_in": "r²SCAN+rVV10", "starting_structure": "a calculated one from the Alexandria database"}, "values": {"conductivity_W_per_m_K": 2.8, "conductivity_by_axis_W_per_m_K": {"a": 3.0, "b": 3.0, "c": 2.5}, "isotopically_pure_conductivity_W_per_m_K": 2.8, "conductivity_in_100_nm_grains_W_per_m_K": 2.4, "conductivity_by_axis_within_one_100_nm_grain_W_per_m_K": {"a": 2.6, "b": 2.6, "c": 2.1}, "frequency_below_which_heat_is_carried_in_100_nm_grains_cm-1": {"50%": 56, "90%": 91}, "percent_of_heat_by_the_lowest_three_branches_in_100_nm_grains": 82, "lattice_thermal_diffusivity_mm2_per_s": 2.2, "isochoric_heat_capacity_MJ_per_m3_K": 1.3, "heat_carriers": {"median_free_path_nm": 10, "median_speed_km_per_s": 2.0, "median_lifetime_ps": 4.6, "percent_of_heat_capacity_that_carries_half_the_heat": 6.0}, "frequency_below_which_heat_is_carried_cm-1": {"50%": 53, "90%": 89}, "percent_of_heat_by_frequency_cm-1": {"0 to 10": 2, "10 to 20": 6, "20 to 30": 11, "30 to 40": 14, "40 to 50": 14, "50 to 60": 13, "60 to 70": 15, "70 to 80": 10, "80 to 90": 6, "90 to 100": 6, "over 100": 3}, "percent_of_heat_by_branch": {"1": 29, "2": 27, "3": 28, "4": 9, "5": 4, "6": 2, "7 to 9": 0}, "modes_that_carry_the_most_heat": [{"branch": 3, "at": "q = (1/19, 0, 0)", "equivalent_wavevectors": 6, "frequency_cm-1": 17, "speed_km_per_s": 4.0, "lifetime_ps": 15, "percent_of_heat": 0.8}, {"branch": 3, "at": "q = (1/19, 1/19, 1/17)", "equivalent_wavevectors": 12, "frequency_cm-1": 33, "speed_km_per_s": 3.9, "lifetime_ps": 10, "percent_of_heat": 0.7}, {"branch": 3, "at": "q = (1/19, 0, 1/17)", "equivalent_wavevectors": 6, "frequency_cm-1": 19, "speed_km_per_s": 3.3, "lifetime_ps": 24, "percent_of_heat": 0.6}, {"branch": 3, "at": "q = (1/19, 1/19, 0)", "equivalent_wavevectors": 6, "frequency_cm-1": 28, "speed_km_per_s": 3.5, "lifetime_ps": 23, "percent_of_heat": 0.6}, {"branch": 3, "at": "q = (0, 1/19, 1/17)", "equivalent_wavevectors": 6, "frequency_cm-1": 24, "speed_km_per_s": 4.1, "lifetime_ps": 14, "percent_of_heat": 0.6}, {"branch": 2, "at": "q = (1/19, 1/19, 2/17)", "equivalent_wavevectors": 12, "frequency_cm-1": 22, "speed_km_per_s": 3.1, "lifetime_ps": 16, "percent_of_heat": 0.6}, {"branch": 2, "at": "q = (0, 1/19, 1/17)", "equivalent_wavevectors": 6, "frequency_cm-1": 9, "speed_km_per_s": 1.6, "lifetime_ps": 82, "percent_of_heat": 0.5}, {"branch": 1, "at": "q = (1/19, 1/19, 1/17)", "equivalent_wavevectors": 12, "frequency_cm-1": 15, "speed_km_per_s": 2.5, "lifetime_ps": 21, "percent_of_heat": 0.5}], "heat_capacity_weighted_anharmonic_linewidth_percent_of_frequency": 3.0, "cubic_forces_at_classical_thermal_displacements_percent_of_harmonic": 27, "four_phonon_percent_of_heat_carrying_phonons_scattering": 15, "tunnelling_percent_of_conductivity": 4}, "ground_state": {"method": "r²SCAN+rVV10", "program": "dft", "energy_above_hull_meV_per_atom": 60, "magnetic_order": "none"}, "notes_on_the_results": {"notes": ["The conductivity would be 19% higher without four-phonon scattering, and 2% lower in the relaxation-time approximation.", "Our own correction for the longest sound waves, which phono3py's mesh samples poorly, gives 3% of the conductivity.", "The grains' walls are taken to scatter every phonon. The conductivity in grains includes 0.11 W/(m K) of tunnelling, which was calculated again with the walls' scattering added to the modes' widths. The values by axis within one grain include tunnelling.", "Tunnelling isn't calculated again for the mean values without four-phonon scattering and with one isotope of each element, but is held at 0.11 W/(m K).", "By the fitted force constants, the lowest optical mode at Γ is 99 cm⁻¹, moving the atoms mostly perpendicular to c, with 56% of its kinetic energy on Ba and 39% on Sb; and the lowest mode of the waves that double the cell, at L, is 47 cm⁻¹, moving the atoms mostly perpendicular to c, with 47% of its kinetic energy on Ba, 31% on Sb and 22% on Ga. A mode can be low because its atoms are heavy, so these shares needn't show which atom is held most loosely.", "A separate calculation of its harmonic spectrum, by frozen waves, found no imaginary mode at its own wavevectors.", "The remaining notes are on the crystal's structure and ground state.", "In r²SCAN+rVV10, a gap as narrow as this crystal's is often half the real one, or less."]}, "run_times": {"this_property": ["Drawing of randomly displaced supercells: 1 s on 4 vCPUs (AMD EPYC).", "r²SCAN+rVV10 single point, 132 runs: from 9 s (18 atoms, 48 k-points) to 37 s (30 atoms, 64 k-points) on 16 vCPUs (AMD EPYC), summing to 37 min.", "r²SCAN DFPT permittivity and Born charges with their ground state (3 atoms, 448 k-points, further k-points of its own for the field's response): 67 s on 4 vCPUs (AMD EPYC).", "phono3py and FourPhonon, phonon Boltzmann transport with three-phonon scattering and randomly sampled four-phonon processes, after a fit of force constants to given forces (3 atoms, 6,137 three-phonon q-points): 5.5 min on 16 vCPUs (Intel Xeon).", "Together these used 11 vCPU-hours."]}}